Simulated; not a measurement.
{"formula": "BaNi2F8", "space_group": "C2", "property": "effective masses", "method": {"name": "r²SCAN+U without spin–orbit coupling or phonons, as the bare bands' conductivity masses, averaged over each edge's carriers at 300 K", "program": "The DFT code and BoltzTraP2 26.3.1"}, "notes": ["A carrier's mass is the harmonic mean over directions.", "The distance to the next band is the least at one k-point, among the states within 0.1 eV of the edge.", "A density-of-states mass is that of one band with both spins which would hold as many carriers.", "The moments are held in their order, which a real crystal may have lost at 300 K. Another order, even of nearly the same energy, can halve or double a heavy mass.", "These masses can depend strongly on the U, and with the same U two codes differed by a quarter in one of our tests. Real carriers in such a crystal may hop as small polarons, which are left out.", "Coordinates of k are in the reciprocal axes of the conventional cell.", "The remaining notes are on the crystal's structure and ground state.", "In our tests on five chlorides and bromides, the gap in r²SCAN with a U was up to 1.5 eV too narrow. We have tested no fluoride, whose gap may be several eV too narrow.", "r²SCAN+U can choose the wrong magnetic order, or give one to a crystal that really has none."], "caution": "Some of these results are doubtful; see the notes after them.", "structure": {"cell": {"a": 12.466, "b": 4.83, "c": 5.303, "beta": 107.49}, "sites": [["Ba", "2a", 0, 0, 0], ["Ni", "4c", 0.2482, 0.0908, 0.7468], ["F", "4c", 0.1065, 0.2037, 0.663], ["F", "4c", 0.1078, 0.4793, 0.165], ["F", "4c", 0.2044, 0.7905, 0.903], ["F", "4c", 0.206, 0.9011, 0.3949]], "relaxed_in": "r²SCAN+U (U = 2.4 eV on Ni)", "starting_structure": "a calculated one from the Alexandria database"}, "values": {"electron_mass_mₑ": 3.9, "electron_masses_by_direction_mₑ": {"at 7° from the normal to the bc plane": 2.3, "at 7° from c": 5.2, "along b": 7.4}, "electron_density_of_states_mass_mₑ": 5.4, "effective_density_of_conduction_states_at_300_K_per_cm3": 3.2e+20, "conduction_bottom_at": "near k = (0.25, 0.02, −0.29)", "distance_to_the_next_conduction_band_of_its_spin_eV": 0.23, "distance_to_the_conduction_bottom_of_the_other_spin_eV": 1.45, "hole_mass_mₑ": 3.1, "hole_masses_by_direction_mₑ": {"at 5° from c": 2.0, "along b": 3.7, "at 5° from the normal to the bc plane": 4.7}, "hole_density_of_states_mass_mₑ": 2.1, "effective_density_of_valence_states_at_300_K_per_cm3": 7.8e+19, "valence_top_at": "zone-boundary point k = (1, 0, 0)", "distance_to_the_next_valence_band_of_its_spin_eV": 0.65, "distance_to_the_valence_top_of_the_other_spin_eV": 0.6}, "ground_state": {"method": "r²SCAN+U", "program": "dft", "energy_above_hull_meV_per_atom": 38, "magnetic_order": "ferromagnetic", "kind_of_order_is_decided_in_this_method": false}, "notes_on_the_results": {"notes": ["HSE06 puts the conduction bottom at Γ, so the electrons' masses may differ from these.", "The gap of these bands, 1.19 eV, is well under HSE06's, 2.89, but HSE06 can overstate the gaps of such compounds, so either may be the nearer.", "The remaining notes are on the crystal's structure and ground state.", "The magnetic order is undecided, since the lowest states are too close to rank with confidence.", "The gap depends on the order: in r²SCAN+U and on the same k-points, another state, with opposed spins and no net moment, has a gap that is 0.17 eV wider."], "on_the_method": {"known_error": "We have no test on magnets or on bands as narrow as its electrons' and holes', whose masses depend strongly on the functional and the U, and whose real carriers often hop as small polarons."}}, "run_times": {"this_property": ["r²SCAN+U single point with band energies, 6 runs (11 atoms, 384 k-points, spin-polarised): from 21 s (bands at 1 k-point) to 54 s (bands at 320 k-points) on 16 vCPUs (AMD EPYC), summing to 3.5 min.", "BoltzTraP2, band interpolation and Boltzmann transport (11 atoms, 3 bands, 425 irreducible k-points): 8 s on 4 vCPUs (AMD EPYC).", "Together these used 56 vCPU-minutes."]}}